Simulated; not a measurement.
{"formula": "BaZnGeSe4", "space_group": "Ama2", "property": "second-order optical susceptibility", "method": {"name": "r²SCAN perturbation theory to third order, for the electrons at low frequency with the ions held, on the structure from r²SCAN+rVV10", "program": "The DFT code, with our own scripts for the figures over directions", "known_error": "In our tests on 17 crystals with gaps over 1.5 eV in r²SCAN, a main entry was typically 15% from the one measured with infrared light and at worst 3 times it, in NaNO₂, and small entries were far rougher."}, "notes": ["The response has local fields but no excitons, and keeps r²SCAN's own gap, which is about 1.9 eV on its k-mesh, though a mesh can miss the band edges.", "d is half of χ⁽²⁾, in Voigt's notation with x, y and z along a, b and c. Symmetry, and Kleinman's at low frequency, gives the entries that aren't listed, and all change sign in the inverted crystal.", "A powder's d is Kurtz and Perry's root mean square over orientations, which ignores phase matching. The largest d is a size, without its sign.", "The remaining notes are on the crystal's structure and ground state.", "The gap in r²SCAN+rVV10 is typically 20 to 30% too narrow, by our tests."], "structure": {"cell": {"a": 11.321, "b": 11.262, "c": 6.266}, "sites": [["Ba", "4a", 0, 0, 0], ["Zn", "4b", 0.25, 0.2455, 0.4927], ["Ge", "4b", 0.25, 0.2602, 0.9944], ["Se", "4b", 0.25, 0.0908, 0.7664], ["Se", "4b", 0.25, 0.4178, 0.7475], ["Se", "8c", 0.0867, 0.2548, 0.2306]], "relaxed_in": "r²SCAN+rVV10", "starting_structure": "a calculated one from the Open Quantum Materials Database"}, "values": {"powder_d_pm_per_V": 22.8, "largest_d_with_pump_and_harmonic_polarised_alike_pm_per_V": 31.9, "light_polarised_for_that_d": "at θ = 55° from z and φ = 90° from x", "d_pm_per_V": {"d32": -27.5, "d31": 26.5, "d33": -0.7}, "refractive_indices_for_light_polarised": {"along a": 2.289, "along b": 2.291, "along c": 2.545}, "miller_ratio_pm_per_V": 0.226}, "ground_state": {"method": "r²SCAN+rVV10", "program": "dft", "energy_above_hull_meV_per_atom": 0, "magnetic_order": "none"}, "notes_on_the_results": {"notes": ["Miller's ratio is the powder's d over the cube of the mean linear susceptibility. The run bounds its own numerical error at 0.04 pm/V in an entry of d."]}, "run_times": {"this_property": ["r²SCAN DFPT Raman tensors and χ⁽²⁾ with their ground state (14 atoms, 32 k-points, 108-point k-mesh for the density and further k-points of its own for the field's response): 4.0 min on 16 vCPUs (AMD EPYC)."]}}